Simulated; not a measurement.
{"formula": "Na3AsF6", "space_group": "P2_1/c", "property": "spin–orbit splittings at the band edges", "method": {"name": "r²SCAN with spin–orbit coupling", "program": "dft", "known_error": "In our tests on 11 semiconductors with no atom heavier than tellurium, r²SCAN's split-off energies were typically 5% under the measured ones (in Carrier and Wei, arXiv:cond-mat/0403409), while its gaps are usually too narrow, and its spin splittings have had only one test against measurement (Sakano et al., arXiv:1205.3005)."}, "notes": ["The bands, and so the gap, were made self-consistent with spin–orbit coupling, with no atom moved.", "The crystal has an inversion, which with time reversal keeps every level twofold, so no band's spins are split.", "Coordinates of k are in the reciprocal axes of the conventional cell.", "The remaining notes are on the crystal's structure and ground state.", "The gap of a halide in r²SCAN is typically 25 to 35% too narrow, by our tests."], "values": {"r²SCAN_gap_without_the_coupling_eV": 4.99, "r²SCAN_gap_with_the_coupling_eV": 4.96, "valence_top_at": "zone-boundary point k = (0.5, 0.5, 0)", "conduction_bottom_at": "zone-boundary point k = (0, 0.5, 0.5)", "valence_spin_splitting_meV": 0, "valence_spin_splitting_coefficient_α_eV_Å": 0, "conduction_spin_splitting_meV": 0, "conduction_spin_splitting_coefficient_α_eV_Å": 0}, "structure": {"cell": {"a": 5.561, "b": 5.836, "c": 9.725, "beta": 123.74}, "sites": [["Na", "2a", 0, 0, 0], ["Na", "4e", 0.22, 0.063, 0.7406], ["As", "2d", 0.5, 0, 0.5], ["F", "4e", 0.1411, 0.1808, 0.4421], ["F", "4e", 0.2433, 0.7111, 0.4185], ["F", "4e", 0.3982, 0.07, 0.2652]], "relaxed_in": "r²SCAN", "starting_structure": "a calculated one from the Alexandria database"}, "ground_state": {"method": "r²SCAN", "program": "dft", "energy_above_hull_meV_per_atom": 69, "magnetic_order": "none"}, "notes_on_the_results": {"notes": ["Without the coupling, neither edge is a threefold level that lies clear of the other bands, so no split-off energy is given."]}, "run_times": {"this_property": ["r²SCAN+SOC single point with band energies (20 atoms, 36 k-points, with a search for the band edges over many further k-points): 22 s on 16 vCPUs (Intel Xeon)."]}}